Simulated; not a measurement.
{"formula": "MnSiO3", "space_group": "Pbcn", "property": "dielectric response", "method": {"name": "r²SCAN+U (U = 1.7 eV on Mn) finite displacements for the vibrations and the Born charges, by forces and Berry phases, and HSE06 perturbation theory for the electronic permittivity, at 0 K, in its magnetic order", "program": "dft", "known_error": "In our tests of this method on magnetic insulators in which HSE06 gave a value, most of them with a U, the electronic permittivity was typically 5% from the measured one (12 crystals, whose mean errors reached 10%), and the static one typically 7% (15, many measured at room temperature, whose mean errors reached 21%)."}, "notes": ["Perturbation theory here doesn't take r²SCAN with spin, so the electronic permittivity is HSE06's, on the same structure.", "The indices and the reflectance, at normal incidence, hold well below the gap and above the vibrations, and the polarisability is by Clausius and Mossotti's relation. A single permittivity is a mean over directions, and the single index and the reflectance follow from the mean electronic permittivity. The principal indices are listed lowest first, and the birefringence is their spread.", "Tensors have x along a and y in the plane of a and b, and a Born tensor is that of the atom at its site's listed position, with a row for each direction of the field. An element's sites are numbered in the structure's order.", "The listed frequencies are harmonic, at Γ and transverse, with each degenerate set given once. Stability away from Γ wasn't calculated.", "The remaining notes are on the crystal's structure and ground state.", "In our tests on oxides of divalent Mn or Ni, the gap in r²SCAN with a U was mostly too narrow, by up to 1.8 eV.", "r²SCAN+U can choose the wrong magnetic order, or give one to a crystal that really has none."], "caution": "The crystal's structure or ground state is in some doubt; see the notes after the results.", "structure": {"cell": {"a": 9.442, "b": 9.155, "c": 5.395}, "sites": [["Mn", "4c", 0, 0.1007, 0.25], ["Mn", "4c", 0, 0.7361, 0.25], ["Si", "8d", 0.2057, 0.4127, 0.0856], ["O", "8d", 0.123, 0.0914, 0.587], ["O", "8d", 0.1271, 0.258, 0.0656], ["O", "8d", 0.1504, 0.4969, 0.8308]], "relaxed_in": "r²SCAN+U (U = 1.7 eV on Mn)", "starting_structure": "a calculated one from the Alexandria database"}, "values": {"static_permittivity": 8.78, "electronic_permittivity": 2.99, "ionic_permittivity": 5.79, "refractive_index": 1.73, "principal_refractive_indices": [1.727, 1.728, 1.734], "birefringence": 0.006, "reflectance_below_the_gap": 0.071, "electronic_polarisability_Å3_per_formula_unit": 5.55, "static_permittivity_tensor": [[8.81, 0, 0], [0, 10.3, 0], [0, 0, 7.23]], "electronic_permittivity_tensor": [[2.99, 0, 0], [0, 2.98, 0], [0, 0, 3.01]], "born_charges_e": [{"site": "Mn1", "mean": 2.37, "tensor": [[2.23, 0, 0.01], [0, 2.46, 0], [-0.07, 0, 2.43]]}, {"site": "Mn2", "mean": 2.32, "tensor": [[2.3, 0, 0.34], [0, 2.38, 0], [0.24, 0, 2.28]]}, {"site": "Si", "mean": 3.33, "tensor": [[3.43, 0.36, 0.05], [0.04, 3.13, 0.26], [0.08, 0.19, 3.42]]}, {"site": "O1", "mean": -1.91, "tensor": [[-2.43, 0.03, -0.03], [0.12, -1.65, 0.02], [0.03, -0.02, -1.65]]}, {"site": "O2", "mean": -1.85, "tensor": [[-1.77, -0.63, -0.16], [-0.6, -2.07, 0.06], [-0.15, 0.11, -1.7]]}, {"site": "O3", "mean": -1.92, "tensor": [[-1.49, -0.16, -0.02], [-0.15, -1.83, 0.76], [0, 0.82, -2.43]]}], "infrared_active_frequencies_cm-1": [34, 66, 109, 119, 129, 132, 142, 164, 179, 184, 230, 233, 242, 249, 252, 293, 298, 302, 320, 330, 355, 372, 400, 407, 452, 467, 468, 493, 501, 501, 509, 603, 619, 741, 870, 923, 923, 950, 951, 992, 1002, 1022, 1024], "permittivity_that_each_adds": [0.39, 0.0, 0.02, 0.07, 0.08, 1.38, 0.0, 0.0, 0.01, 0.01, 0.2, 0.43, 0.48, 0.49, 0.07, 0.0, 0.1, 0.08, 0.0, 0.01, 0.02, 0.06, 0.15, 0.01, 0.11, 0.59, 0.19, 0.0, 0.0, 0.01, 0.0, 0.08, 0.01, 0.0, 0.09, 0.01, 0.18, 0.15, 0.03, 0.04, 0.06, 0.07, 0.06], "other_optical_frequencies_cm-1": [54, 77, 83, 103, 111, 111, 111, 117, 124, 127, 131, 141, 154, 165, 167, 194, 202, 207, 208, 218, 227, 238, 253, 254, 257, 261, 272, 276, 279, 291, 306, 329, 334, 335, 335, 353, 370, 387, 405, 408, 409, 438, 443, 447, 458, 459, 475, 485, 495, 501, 516, 519, 526, 535, 640, 641, 713, 722, 731, 869, 884, 898, 948, 951, 969, 974, 986, 987, 990, 994, 1026, 1033, 1054, 1106], "highest_polar_longitudinal_frequency_cm-1": 1110}, "measured": ["Measured on MnSiO3 (rhodonite, P-1): refractive index 1.733 (at 589 nm).", "Measured on MnSiO3 (rhodonite, P-1): refractive index 1.7 (at 589 nm).", "Measured on MnSiO3 (rhodonite, P-1): refractive index 1.72 (single crystal, at 589 nm, mean of the principal indices).", "Measured on MnSiO3 (rhodonite, P-1): size of the birefringence 0.013 (single crystal, at 589 nm).", "Measured on MnSiO3 (rhodonite, P-1): size of the birefringence 0.014 (natural gem material).", "Measured on MnSiO3 (rhodonite, P-1): static permittivity 7.1.", "Measured on MnSiO3 (rhodonite, P-1): static permittivity 7.1 (natural mineral)."], "ground_state": {"method": "r²SCAN+U", "program": "dft", "energy_above_hull_meV_per_atom": 6, "magnetic_order": "antiferromagnetic"}, "notes_on_the_results": {"notes": ["Of the 5.79 that the ions add to the mean permittivity, 1.38 comes from the vibration at 132 cm⁻¹ (kinetic energy 52% O, 37% Mn and 11% Si), 0.59 from that at 467 cm⁻¹ (73% O and 21% Si) and 0.49 from that at 249 cm⁻¹ (63% O and 30% Mn). The lowest vibration that adds 0.1 or more is at 34 cm⁻¹ (77% O and 14% Mn), and adds 0.39. The polar vibrations' mean frequency, weighted by what each adds and taken over inverse squares, is 110 cm⁻¹.", "The lowest optical vibration's kinetic energy is 77% O and 14% Mn, and the highest one's 56% O and 44% Si.", "The structure's symmetry forbids piezoelectricity.", "For comparison, the crystal was relaxed again and calculated wholly in PBEsol, with a U of 3.9 eV on Mn. Its volume there is 0.5% larger. Its gap on the k-mesh is then 2.90 eV. That gives a mean electronic permittivity of 3.29 and a static one of 9.39, with the lowest vibration at 37 cm⁻¹. That relaxation, and any run in PBEsol with phonons or Berry phases, count in this record's times, but not in its values.", "The remaining notes are on the crystal's structure and ground state.", "The crystal lies 6 meV per atom above another structure of this formula, a measured one (COD 1544673) in space group P-1."]}, "run_times": {"this_property": ["r²SCAN+U finite-difference Γ-point phonons with their ground state (40 atoms, 24 k-points, spin-polarised): 30 min on 16 vCPUs (AMD EPYC).", "r²SCAN+U single point with Berry-phase polarisation, 31 runs (40 atoms, 45 k-points, spin-polarised): 2.5 to 4.8 min each on 16 vCPUs (AMD EPYC), summing to 2.1 h.", "HSE06 single point (40 atoms, 8 k-points, spin-polarised): 80 s on 16 vCPUs (AMD EPYC).", "HSE06 DFPT permittivity and Born charges with their ground state (40 atoms, 8 k-points, spin-polarised): 16 min on 32 vCPUs (AMD EPYC).", "PBEsol+U single point (40 atoms, 24 k-points, spin-polarised): 41 s on 4 vCPUs (AMD EPYC).", "PBEsol+U single point (40 atoms, 90 k-points, spin-polarised): 39 s on 16 vCPUs (AMD EPYC).", "PBEsol+U relaxation (40 atoms, 24 k-points, spin-polarised, 7 steps): 36 s on 16 vCPUs (AMD EPYC).", "PBEsol+U single point with band energies, 2 runs (40 atoms, 90 k-points, spin-polarised): 47 s (bands at 10 k-points) and 68 s (bands at 36 k-points) on 16 vCPUs (AMD EPYC).", "PBEsol+U DFPT Γ-point phonons, permittivity and Born charges with their ground state (40 atoms, 45 k-points, 96-point k-mesh for the field's response in a reduced basis, spin-polarised): 89 min on 16 vCPUs (AMD EPYC).", "Together these used 76 vCPU-hours."]}}